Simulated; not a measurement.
{"material": "Fm-3m La(100) on Fm-3m ScSe(100)", "family": "joints between two conductors", "design": {"substrate": "ScSe", "film": "La Fm-3m", "fit": 1}, "method": "One abrupt interface between two stoichiometric slabs in vacuum, at 0 K, with the film strained to the substrate. Indices are on the axes of each space group's standard setting. Each crystal was relaxed beforehand in r²SCAN+rVV10 in VASP. The learned potential PET-MAD ranked its faces and endings, and with D3 chose the arrangement, and but for magnetic metals and some other magnets set the film's thinning and inner displacements and each slab's far face, which DFT holds as they are. r²SCAN+rVV10 in our DFT code (PAW, 480 eV, dipole correction) relaxed up to 6 Å on each side of the interface, and the same atoms of each slab alone, for up to three pairs of endings. The values are those of the pair with the highest work of separation less the cost of its two cuts, which is the potential's less what the bare slabs gain in DFT.", "check_against_measurements": {"summary": "The works were compared with published values for 30 pairs. The 6 pairs of solid elements, whose values rest on estimated surface energies, were 0.27 J/m² off (root mean square), but the 24 of a metal on a carbide, nitride or boride, mostly measured as liquid drops and then raised by 28% (the median by which the solid metals' calculated surface energies exceed their liquids' measured surface tensions), were 1.3 J/m² too high on average, and their differences hardly beat predicting none (1.15 against 1.26 J/m²). The work functions of 41 faces, nearly all of elements, were 0.31 eV off, and 0.11 eV too low on average. Works between other compounds, and the distance, are unchecked. About a fifth of the library was added after this comparison: most of its magnets, ordered alloys and semimetals, every crystal of over 24 atoms, and those with Pr, Nd or a noble gas.", "properties": {"work of separation": {"bar": "missed, with an error in a change of 1.18 J/m², against a bar of 0.45 and 1.44 for predicting no change", "least_change_taken_as_resolved": "1.45 J/m²"}, "contact potential": {"bar": "missed, with an error in a change of 0.41 eV, against a bar of 0.30 and 0.82 for predicting no change", "least_change_taken_as_resolved": "0.45 eV"}}}, "warnings": ["Nothing tests how far the two crystals would react in time, or whether this interface could be grown. Other faces, endings or oxygen contents can give very different values."], "substrate": {"formula": "ScSe", "space_group": "Fm-3m", "lattice_lengths_A": [5.454, 5.454, 5.454], "face": "(100)", "cells_in_the_ending": 1, "outer_planes_before_relaxing": "ScSe, ScSe at 2.7 Å", "on_the_relaxed_bare_face": "each element's outermost atom lies at a depth of 0.0 Å for Se and 0.4 Å for Sc", "bare_work_function_eV": 3.03}, "film": {"formula": "La", "space_group": "Fm-3m", "lattice_lengths_A": [5.255, 5.255, 5.255], "face": "(100)", "cells_in_the_ending": 1, "outer_planes_before_relaxing": "La, La at 2.6 Å", "note": "The lattice lengths are the unstrained crystal's, and the bare levels the strained film's.", "bare_work_function_eV": 2.73}, "fit": "1 cell of La(100) on 1 of ScSe(100), with [01-1] along [011], in 14.9 Å² and 15 atoms; the film is strained by +3.8% and +3.8% in the plane and −8.1% along its normal", "values": {"work_of_separation_J_per_m2": 1.35, "shortest_distance_across_A": 2.97, "contact_potential_eV": -0.3}, "standard_errors": {}, "definitions": {"work_of_separation_J_per_m2": "The energy to part the interface into two relaxed slabs, with the film still strained.", "shortest_distance_across_A": "The shortest distance between an atom of the substrate and one of the film.", "contact_potential_eV": "The film's work function less the substrate's, on the bare faces that join."}, "search": ["the learned potential PET-MAD, with D3's dispersion, relaxed 32 placings, and has a work of separation of 1.42 J/m² for this one", "ScSe ends, before relaxing and in one cell of its face, in ScSe, ScSe at 2.7 Å"], "other_endings": [], "bonding": "shortest distance across 2.97 Å (La–Se, the film's atom first); contacts within 1.17 times their covalent radii and 0.7 Å of both atoms' shortest: La–Se 6.7 per nm² at 2.97 Å", "structure": {"cell_A": [[3.856, 0.0, 0.0], [0.0, 3.856, 0.0], [0.0, 0.0, 38.4]], "symbols": "Sc Se Sc Se Sc Se Sc Se Sc Se La La La La La", "substrate_atoms": 10, "positions_from_the_learned_potential_A": [[3.85, 3.85, 7.88], [1.93, 1.92, 7.52], [1.93, 1.92, 10.31], [3.85, 3.85, 10.45], [0.0, 0.0, 13.1], [1.93, 1.93, 13.1], [1.93, 1.92, 15.78], [3.86, 3.86, 15.84], [0.01, 3.85, 18.6], [1.93, 1.93, 18.44], [1.95, 1.96, 30.88], [0.02, 0.04, 28.62], [1.95, 1.98, 26.11], [0.01, 0.01, 23.77], [1.94, 1.92, 21.39]], "relaxed_positions_A": [[3.85, 3.85, 7.88], [1.93, 1.92, 7.52], [1.93, 1.92, 10.31], [3.85, 3.85, 10.45], [0.0, 0.0, 13.1], [1.93, 1.93, 13.1], [1.93, 1.93, 15.84], [3.86, 3.86, 15.79], [0.0, 3.86, 18.43], [1.93, 1.93, 18.52], [1.94, 1.92, 31.13], [0.02, 0.0, 28.87], [1.94, 1.94, 26.36], [0.01, 0.01, 23.88], [1.94, 1.94, 21.48]], "largest_force_eV_per_A": 0.016}, "run_times": ["structure search with the learned potential PET-MAD and D3 (15 atoms): 65 s on 16 vCPUs (AMD EPYC).", "r²SCAN+rVV10 relaxation of a slab in our DFT code, 2 runs (10 to 15 atoms): 37 to 48 s each on 16 vCPUs (Intel Xeon).", "r²SCAN+rVV10 single point of a slab in our DFT code, 2 runs (10 to 15 atoms): 17 to 58 s each on 16 vCPUs (Intel Xeon).", "r²SCAN+rVV10 relaxation of a slab in our DFT code (5 atoms): 36 s on 16 vCPUs (Intel Xeon).", "r²SCAN+rVV10 single point of a slab in our DFT code (5 atoms): 25 s on 16 vCPUs (Intel Xeon)."]}